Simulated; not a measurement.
{"formula": "CsAuC2", "space_group": "P4/mmm", "property": "electric field gradients and quadrupole couplings", "method": {"name": "r²SCAN", "program": "dft", "known_error": "These runs use's own PAW data, which differ from the ground state's."}, "notes": ["The gradients are for atoms at rest. Vzz is the tensor's principal value of largest size. A coupling is the size of eQVzz/h, for the isotope's tabulated quadrupole moment Q (Stone, IAEA, INDC(NDS)-0833, 2021).", "Spin–orbit coupling is left out, which can move the gradients at and beside Au. In our tests it moved some heavy elements' by next to nothing, and Bi's in Bi₂Se₃ by over half.", "The remaining notes are on the crystal's structure and ground state.", "In an intermetallic compound, boride, carbide or silicide of a transition metal, the gap in r²SCAN can be too wide as well as too narrow.", "With spin–orbit coupling a gap in r²SCAN is usually too narrow, so it needn't be nearer the real one than the gap without."], "structure": {"cell": {"a": 4.787, "c": 5.191}, "sites": [["Cs", "1a", 0, 0, 0], ["Au", "1d", 0.5, 0.5, 0.5], ["C", "2h", 0.5, 0.5, 0.1194]], "relaxed_in": "r²SCAN", "starting_structure": "a calculated one from the Materials Project"}, "values": {"sites": {"Cs": {"Vzz_1e21_V_per_m2": 14.3, "asymmetry": 0.0, "isotope": "133Cs", "quadrupole_coupling_size_MHz": 1.19, "highest_NQR_line_MHz": 0.255}, "Au": {"Vzz_1e21_V_per_m2": -102, "asymmetry": 0.0, "Vzz_axis": "along c (towards a neighbouring C)", "isotope": "197Au", "quadrupole_coupling_size_MHz": 1354, "highest_NQR_line_MHz": 677}, "C": {"Vzz_1e21_V_per_m2": -4.44, "asymmetry": 0.0}}}, "ground_state": {"method": "r²SCAN", "program": "dft", "energy_above_hull_meV_per_atom": 314, "magnetic_order": "none"}, "notes_on_the_results": {"notes": ["By Löwdin's projections in the DFT code, Au's d orbitals hold 9.49 electrons, and dxy + dx²−y² − (dxz + dyz)/2 − dz² is +0.38, with z along the axis of Vzz. These counts move charge from anions to cations, so they compare only between sites with like neighbours, and to about 0.03 electron. A positive imbalance makes Vzz more positive, but uneven p orbitals, which aren't counted, often outweigh it.", "The gradient at Au is less sure than the known error says. Those of linear gold(I) were 11 to 38% too small, and those of square-planar gold(III) up to 1.9 mm/s off, most of all where the measured one is near zero."]}, "run_times": {"this_property": ["r²SCAN single point with electric field gradients (4 atoms, 320 k-points): 7 s on 4 vCPUs (Intel Xeon).", "r²SCAN single point (4 atoms, 320 k-points): 4 s on 4 vCPUs (AMD EPYC).", "Together these used 44 vCPU-seconds."]}}